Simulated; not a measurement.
{"material": "amorphous SiO₂/largely crystalline HfO₂ with an oxide layer of 75% Be and 25% Ce", "family": "dipole layers between amorphous silica and largely crystalline hafnia", "design": {"dopant": "Be", "codopant": "Ce", "share": 25}, "added_cations_1e14_per_cm2": {"Be": 5.44, "Ce": 1.81}, "method": "Learned potentials made this structure. NEP89 quenched the two films, and PET-MAD relaxed them, and then, with every mass set to 25 u, melted the middle of the stack at 5000 K, held it at 3200 K for 4.5 ps, cooled it to 1400 K in 9 ps and then to 100 K, and relaxed it. r²SCAN at 500 eV (PAW, Γ point, dipole correction) then relaxed it for up to 12 steps, towards 0.12 eV/Å. Atoms tagged 0 stayed where the potentials put them, and those tagged 2 moved as one body. The undoped stacks' and crystalline oxides' values were calculated beforehand in the DFT code, with the same PAW files. A threshold shift is the vacuum step of a blank, which is the same stack with a layer of HfO₂, less this stack's.", "check_against_measurements": "This method missed its check: for six elements, differences between mean shifts were 0.32 V off, where 0.25 was allowed and predicting no change gives 0.44. That supports a large change's direction, and not its size. The other quantities are unchecked. No measured shift was compared for Be. No measured shift was compared for Ce.", "limits": "There is no silicon channel, gate metal or fixed charge, and the layer was put at the interface by hand. The potentials have no explicit long-range electrostatics. PET-MAD's energies favour large dipoles more than r²SCAN's do, so it probably exaggerates differences between layers. The slab's free faces can set its gap. The melt's height is fixed by an assumed volume for each oxide, which the added thickness mostly repeats.", "note": "This is one small glass. Its step scatters from glass to glass by 0.6 to 1.2 V, depending on the layer, so only the mean of many is a prediction. A state's shares are as the DFT code divides it among the atoms, and another division would give other shares.", "zero_of_the_shifts": "The blank only adds HfO₂ to HfO₂, which should shift nothing, yet its vacuum step lies 0.26 ± 0.05 V from that of the stack with no layer, for an unknown cause. So the zero of these shifts is unsure by about that much, and those from the blank were mostly more negative than the measured ones. This layer's mean shift is negative from the blank and positive from the stack with no layer, so the calculation doesn't show which way it moves a threshold.", "threshold_shift_of_all_cells_V": {"mean": -0.1, "standard_error": 0.067, "cells": 124, "mean_from_the_stack_with_no_layer": 0.153}, "r2SCAN": {"vacuum_step_hafnia_less_silica_eV": -0.835, "slab_gap_eV": 1.416, "highest_filled_state_shares": {"Si": 0.0, "O": 0.95, "Hf": 0.05, "Be": 0.0, "Ce": 0.0}, "lowest_empty_state_shares": {"Si": 0.0, "O": 0.04, "Hf": 0.0, "Be": 0.0, "Ce": 0.96}, "threshold_shift_V": -0.432, "largest_force_left_eV_per_angstrom": 0.076, "dopants": {"Be": {"effective_coordination_number": 3.1, "oxygen_bond_angstrom": 1.562, "share_of_its_oxygens_on_Si": 0.29, "share_of_its_oxygens_on_Hf": 0.71}, "Ce": {"effective_coordination_number": 4.66, "oxygen_bond_angstrom": 2.231, "share_of_its_oxygens_on_Si": 0.5, "share_of_its_oxygens_on_Hf": 0.4}}, "Si_O_Si_bridges": 41, "oxygens_on_one_Si": 14, "O_O_bonds": 0}, "structure_from_the_learned_potentials": {"cell_angstrom": [10.5, 10.5, 28.0], "elements": "Si O Si O O O O O O Si O O Si O O O Si O O O Si O O O Si O O O O O Si O Si Si Si Si Si Si O O O O O Si Si O O O Si O O Si O Si Si O O Si O Si O O O O Si O O O O O Si O O O O Hf O O O O Hf O O Hf O Hf Hf O O O O O Hf O Hf O Hf O Hf Hf Hf O Hf O Hf O Hf O Hf O O Hf O O Hf O Hf O O O O O O Hf Hf Hf Hf O O O O Hf O O O O O O O O O Hf O O O O O Be O Be Be Be Be O O Be O Ce Ce O O O", "tags": "110101100111101110000000111110101111000111001001001010011001101110010001122221121222121211112112111212122211222112112211121112211222222211112212111111111111111111", "positions_angstrom": [[1.829, 2.507, 15.891], [6.199, 9.289, 10.349], [9.562, 9.841, 6.673], [0.122, 5.813, 11.488], [8.583, 8.67, 6.065], [2.98, 2.724, 14.734], [2.949, 3.957, 12.314], [3.155, 3.699, 8.228], [9.185, 4.072, 5.968], [3.819, 6.793, 11.019], [2.219, 9.996, 10.542], [10.443, 9.306, 15.107], [7.53, 8.378, 9.884], [2.905, 9.26, 7.961], [3.814, 8.013, 9.944], [6.341, 3.342, 10.479], [2.464, 8.785, 9.491], [1.441, 1.63, 7.664], [7.373, 2.01, 6.148], [2.531, 6.176, 7.678], [7.741, 3.559, 6.599], [5.068, 5.57, 7.958], [2.299, 7.861, 5.737], [6.284, 1.317, 8.419], [2.731, 10.454, 12.024], [1.518, 3.015, 10.023], [8.776, 9.301, 10.377], [6.602, 4.803, 12.883], [8.216, 1.6, 10.207], [8.574, 0.166, 7.69], [0.999, 8.788, 13.939], [7.752, 3.458, 8.255], [3.016, 4.192, 13.94], [7.114, 2.436, 9.349], [7.115, 3.567, 11.922], [5.488, 8.933, 11.773], [7.122, 0.737, 7.163], [2.515, 6.272, 6.06], [0.587, 4.054, 7.683], [4.283, 9.938, 12.134], [5.116, 7.28, 11.917], [3.717, 5.464, 10.115], [2.121, 0.061, 5.76], [1.067, 1.28, 6.095], [9.95, 4.588, 12.363], [4.037, 5.784, 5.583], [10.129, 0.573, 5.76], [1.223, 7.749, 9.894], [3.575, 5.255, 8.512], [0.416, 9.106, 7.185], [8.625, 4.101, 11.547], [7.108, 8.424, 6.764], [9.358, 5.177, 13.754], [5.492, 5.781, 6.397], [1.964, 9.177, 6.634], [7.583, 7.012, 10.731], [2.574, 1.33, 16.811], [1.657, 3.068, 8.4], [7.347, 8.009, 8.323], [1.858, 2.962, 11.617], [0.456, 8.284, 12.457], [6.373, 9.893, 6.604], [2.527, 6.848, 11.972], [2.488, 1.529, 11.98], [1.007, 7.164, 11.431], [0.985, 2.749, 5.386], [1.237, 5.369, 5.512], [8.83, 7.903, 13.562], [6.233, 7.219, 6.131], [6.572, 4.59, 6.071], [0.334, 4.105, 6.083], [5.688, 3.997, 16.96], [8.882, 0.868, 13.996], [2.266, 8.291, 20.794], [0.503, 3.357, 22.609], [4.015, 7.177, 21.081], [5.76, 5.771, 20.595], [0.563, 1.525, 18.966], [4.011, 1.629, 18.998], [7.519, 0.55, 22.546], [5.796, 0.119, 18.553], [4.011, 3.361, 22.607], [0.509, 0.548, 22.552], [4.008, 1.926, 21.082], [6.599, 0.334, 14.754], [0.515, 7.174, 21.087], [9.238, 5.671, 18.186], [7.506, 3.36, 22.605], [8.471, 4.78, 16.362], [5.448, 6.488, 16.774], [4.049, 9.61, 18.75], [2.436, 6.546, 16.913], [9.257, 4.51, 22.182], [2.221, 3.726, 16.961], [5.749, 5.517, 18.501], [2.253, 0.514, 20.597], [9.325, 0.555, 18.494], [0.24, 9.682, 18.114], [6.183, 5.012, 15.109], [2.256, 4.509, 22.182], [2.159, 0.136, 18.436], [5.758, 3.042, 20.787], [0.592, 8.054, 16.815], [4.007, 5.801, 22.548], [0.504, 1.924, 21.08], [4.021, 8.609, 22.609], [7.476, 6.742, 12.697], [0.506, 6.963, 18.774], [5.76, 4.511, 22.176], [7.514, 8.61, 22.607], [5.765, 8.294, 20.786], [4.056, 8.01, 17.312], [7.575, 4.428, 18.613], [9.258, 5.77, 20.601], [1.958, 5.3, 18.464], [7.067, 2.11, 12.651], [9.268, 9.762, 22.178], [9.268, 8.292, 20.794], [0.191, 4.42, 18.548], [5.657, 1.441, 16.972], [7.636, 9.676, 18.524], [0.519, 8.607, 22.614], [6.749, 6.866, 14.579], [4.049, 2.856, 17.47], [7.519, 2.959, 17.116], [7.51, 1.926, 21.076], [5.767, 9.759, 22.177], [7.47, 6.975, 18.924], [8.899, 7.893, 16.994], [5.762, 0.517, 20.595], [7.506, 5.802, 22.554], [7.514, 7.177, 21.081], [4.011, 0.55, 22.55], [2.256, 3.038, 20.797], [9.263, 0.517, 20.591], [2.251, 5.766, 20.599], [6.769, 8.961, 12.766], [2.007, 9.959, 13.391], [7.085, 3.039, 15.089], [4.172, 6.976, 18.993], [0.509, 5.799, 22.559], [2.266, 9.76, 22.182], [7.485, 1.713, 18.902], [9.257, 3.044, 20.789], [1.761, 5.011, 14.44], [0.078, 6.094, 16.154], [0.387, 2.24, 15.378], [5.717, 0.246, 15.93], [5.56, 9.395, 16.694], [9.642, 1.406, 15.26], [7.274, 1.703, 14.212], [1.618, 6.156, 15.42], [9.553, 5.285, 15.308], [1.701, 7.649, 14.83], [3.929, 4.41, 18.739], [7.954, 8.225, 18.162], [2.356, 9.113, 17.036], [8.419, 0.304, 11.832], [7.937, 8.962, 15.007], [4.4, 4.856, 14.42], [0.44, 3.291, 12.365], [8.866, 1.4, 16.682]]}, "structure_after_r2SCAN": {"cell_angstrom": [10.5, 10.5, 28.0], "elements": "Si O Si O O O O O O Si O O Si O O O Si O O O Si O O O Si O O O O O Si O Si Si Si Si Si Si O O O O O Si Si O O O Si O O Si O Si Si O O Si O Si O O O O Si O O O O O Si O O O O Hf O O O O Hf O O Hf O Hf Hf O O O O O Hf O Hf O Hf O Hf Hf Hf O Hf O Hf O Hf O Hf O O Hf O O Hf O Hf O O O O O O Hf Hf Hf Hf O O O O Hf O O O O O O O O O Hf O O O O O Be O Be Be Be Be O O Be O Ce Ce O O O", "tags": "110101100111101110000000111110101111000111001001001010011001101110010001122221121222121211112112111212122211222112112211121112211222222211112212111111111111111111", "positions_angstrom": [[1.578, 2.373, 15.693], [6.138, 9.228, 10.324], [9.562, 9.841, 6.673], [-0.001, 5.842, 11.386], [8.583, 8.67, 6.065], [2.853, 2.684, 14.675], [2.827, 3.876, 12.241], [3.155, 3.699, 8.228], [9.185, 4.072, 5.968], [3.73, 6.79, 11.015], [2.193, 9.966, 10.533], [10.308, 9.431, 15.012], [7.467, 8.32, 9.887], [2.905, 9.26, 7.961], [3.751, 7.971, 9.904], [6.227, 3.314, 10.392], [2.426, 8.773, 9.463], [1.441, 1.63, 7.664], [7.373, 2.01, 6.148], [2.531, 6.176, 7.678], [7.741, 3.559, 6.599], [5.068, 5.57, 7.958], [2.299, 7.861, 5.737], [6.284, 1.317, 8.419], [2.685, 10.388, 12.03], [1.466, 2.943, 9.994], [8.729, 9.242, 10.326], [6.468, 4.726, 12.809], [8.227, 1.648, 10.16], [8.574, 0.166, 7.69], [0.785, 8.778, 13.845], [7.752, 3.458, 8.255], [2.844, 4.147, 13.856], [7.089, 2.441, 9.317], [6.997, 3.541, 11.822], [5.446, 8.895, 11.77], [7.122, 0.737, 7.163], [2.515, 6.272, 6.06], [0.587, 4.054, 7.683], [4.266, 9.953, 12.116], [4.992, 7.289, 11.93], [3.674, 5.449, 10.119], [2.121, 0.061, 5.76], [1.067, 1.28, 6.095], [9.842, 4.581, 12.205], [4.037, 5.784, 5.583], [10.129, 0.573, 5.76], [1.149, 7.763, 9.803], [3.575, 5.255, 8.512], [0.416, 9.106, 7.185], [8.48, 4.155, 11.415], [7.108, 8.424, 6.764], [9.177, 5.185, 13.579], [5.492, 5.781, 6.397], [1.964, 9.177, 6.634], [7.519, 6.959, 10.734], [2.298, 1.175, 16.585], [1.657, 3.068, 8.4], [7.347, 8.009, 8.323], [1.736, 2.882, 11.583], [0.288, 8.355, 12.308], [6.373, 9.893, 6.604], [2.389, 6.867, 11.909], [2.264, 1.436, 12.036], [0.89, 7.203, 11.334], [0.985, 2.749, 5.386], [1.237, 5.369, 5.512], [8.793, 7.825, 13.637], [6.233, 7.219, 6.131], [6.572, 4.59, 6.071], [0.334, 4.105, 6.083], [5.426, 3.885, 16.77], [8.697, 0.647, 13.825], [1.985, 8.158, 20.558], [0.222, 3.224, 22.373], [3.734, 7.044, 20.845], [5.48, 5.637, 20.359], [0.293, 1.406, 18.723], [3.733, 1.503, 18.752], [7.238, 0.417, 22.31], [5.52, 0.001, 18.319], [3.73, 3.228, 22.371], [0.229, 0.415, 22.316], [3.728, 1.793, 20.846], [6.319, 0.291, 14.538], [0.234, 7.041, 20.851], [8.962, 5.537, 18.001], [7.226, 3.227, 22.369], [8.122, 4.736, 16.114], [5.236, 6.395, 16.56], [3.796, 9.475, 18.527], [2.192, 6.399, 16.697], [8.977, 4.377, 21.946], [1.878, 3.566, 16.806], [5.472, 5.388, 18.285], [1.973, 0.38, 20.361], [9.074, 0.422, 18.28], [-0.02, 9.541, 17.963], [5.99, 4.981, 14.982], [1.976, 4.376, 21.946], [1.9, 0.01, 18.228], [5.478, 2.908, 20.551], [0.321, 7.937, 16.655], [3.727, 5.668, 22.312], [0.224, 1.79, 20.844], [3.741, 8.476, 22.373], [7.587, 6.565, 12.679], [0.245, 6.832, 18.565], [5.479, 4.378, 21.94], [7.234, 8.477, 22.371], [5.485, 8.161, 20.55], [3.798, 7.894, 17.092], [7.312, 4.283, 18.396], [8.977, 5.637, 20.365], [1.669, 5.158, 18.251], [6.978, 2.066, 12.503], [8.987, 9.629, 21.942], [8.988, 8.158, 20.558], [-0.108, 4.285, 18.371], [5.385, 1.34, 16.747], [7.353, 9.55, 18.239], [0.239, 8.473, 22.378], [6.611, 6.812, 14.394], [3.769, 2.748, 17.23], [7.242, 2.813, 16.908], [7.23, 1.793, 20.84], [5.487, 9.626, 21.941], [7.207, 6.853, 18.691], [8.655, 7.797, 16.781], [5.482, 0.384, 20.359], [7.225, 5.669, 22.318], [7.234, 7.044, 20.845], [3.731, 0.417, 22.314], [1.975, 2.905, 20.561], [8.983, 0.383, 20.355], [1.971, 5.632, 20.363], [6.775, 8.954, 12.695], [1.992, 9.791, 13.372], [6.813, 2.933, 14.912], [3.914, 6.848, 18.756], [0.228, 5.666, 22.323], [1.986, 9.626, 21.946], [7.211, 1.572, 18.662], [8.976, 2.911, 20.553], [1.519, 4.891, 14.286], [-0.185, 5.92, 16.046], [0.186, 2.089, 15.058], [5.411, 0.166, 15.696], [5.267, 9.3, 16.421], [9.5, 1.148, 15.086], [6.95, 1.649, 14.038], [1.333, 6.02, 15.283], [9.273, 5.224, 15.164], [1.291, 7.507, 14.68], [3.644, 4.288, 18.498], [7.684, 8.098, 17.932], [2.087, 8.971, 16.848], [8.346, 0.27, 11.727], [7.694, 8.949, 14.899], [4.188, 4.883, 14.291], [0.282, 3.268, 12.236], [8.646, 1.253, 16.449]]}, "run_times": ["melt and quench of 2 cells with the learned potential PET-MAD, 64 runs (162 atoms): 1,854 to 4,591 s each on 4 vCPUs (AMD EPYC, Intel Xeon).", "r²SCAN relaxation, 128 runs (162 atoms): 320 to 6,192 s each on 16 vCPUs (AMD EPYC, Intel Xeon).", "HSE06 single point, 4 runs (162 atoms): 455 to 1,738 s each on 16 vCPUs (AMD EPYC, Intel Xeon)."]}